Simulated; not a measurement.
{"formula": "Sr3NiIn3", "space_group": "C2/m", "property": "Bader charges", "method": {"name": "r²SCAN, with Bader's analysis of the density", "program": "our DFT code", "known_error": "In our tests on over 100 crystals, our DFT code's and VASP's mean charges of an element differed by 0.01 e in the median, and by about 0.3 e at most, in perchlorates, where our DFT code's match a calculation with all the electrons."}, "notes": ["Sites are numbered by element in the order of the structure's list, and are given only where an element's atoms differ by 0.05 e or more.", "A Bader charge is not an oxidation state: in a salt it's usually smaller, and in an alloy it also counts how the atoms share the space.", "Our own script averages the atoms' charges, and gives any maximum of the density on a bond between two like atoms of a non-metal or metalloid to those atoms.", "Electrons between the atoms, as in an electride, count as an atom's unless the density has a maximum there."], "structure": {"cell": {"a": 12.418, "b": 4.352, "c": 16.681, "beta": 108.19}, "sites": [["Sr", "4i", 0.0152, 0, 0.3915], ["Sr", "4i", 0.1121, 0, 0.9196], ["Sr", "4i", 0.2456, 0, 0.242], ["Ni", "4i", 0.2866, 0, 0.6157], ["In", "4i", 0.3121, 0, 0.4586], ["In", "4i", 0.3926, 0, 0.92], ["In", "4i", 0.464, 0, 0.7576]], "relaxed_in": "r²SCAN", "starting_structure": "a calculated one from the Alexandria database"}, "values": {"mean_charges_e": {"Sr": 1.3, "Ni": -0.88, "In": -1.01}, "charges_of_unlike_sites_e": {"In1": -0.52, "In2": -1.3, "In3": -1.21}, "mean_basin_volumes_Å3": {"Sr": 22.6, "Ni": 24.1, "In": 40.7}}, "ground_state": {"method": "r²SCAN", "program": "our DFT code", "energy_above_hull_meV_per_atom": 64, "magnetic_order": "none"}, "run_times": {"this_property": ["Our DFT code, r²SCAN single point with Bader charges (14 atoms, 225 k-points): 21 s on 16 vCPUs (AMD EPYC)."]}}